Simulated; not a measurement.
{"property": "capture of carriers at a defect's level", "host": "rutile GeO₂", "formula": "GeO2", "space_group": "P4_2/mnm", "defect": "a vacancy of Ge", "symbol": "v_Ge", "level": "(0/-1)", "series": ["Capture at the levels of v_Ge in rutile GeO₂", "Capture at the (0/-1) level of v_Ge in rutile GeO₂, alone and with a neighbouring defect", "Capture at the (0/-1) level of defects on a site of Ge in rutile GeO₂", "Capture at the (0/-1) level of a vacancy on a cation's site, in several hosts"], "method": "Every value is calculated by DFT, and not measured, in our plane-wave PAW DFT code. Each is under its method's name: the screened hybrid HSE06; DD-r²SCAN, which is r²SCAN with a share of 1/ε∞ = 0.249 of unscreened exact exchange; the middle-range hybrid HISS; or plain r²SCAN, whose gap is too narrow. The cell has 144 sites, on r²SCAN's lattice, with one mean-value k-point and smooth cutoffs centred on 510 eV (HSE06 and HISS) and 540 eV (DD-r²SCAN and r²SCAN). Each charge's start came from a search of many sites, shapes and spins in r²SCAN and HSE06, on an earlier build. HSE06 relaxed those starts. To find two states that a downhill path joins, one charge's structure is then given the other charge and relaxed. Each method relaxed both states at those spins, and followed each along the line through the minima, with closed shells kept unpolarised. Lower electronic states were searched for at both minima's structures, and not at the other points. The points take a looser SCF tolerance than the default, which moved a test's energy by under 0.2 meV. Where the carrier leaves its orbital on the defect, the difference of the two curves is extended as a straight line. Levels have Kumagai and Oba's correction (Phys. Rev. B 89, 195205), and count from that method's own band edges. The ions beyond the cell are added, as a second vibration that a point charge displaces, to the relaxation energies, Huang–Rhys factors, light, barriers and cross-sections. Cross-sections follow Alkauskas, Yan and Van de Walle (Phys. Rev. B 90, 075202), on each method's anharmonic curves. All take HSE06's electron–phonon coupling with the bands within 26 meV of the edge, uncorrected for the cell's charge, and a point charge's Sommerfeld factor at HSE06's harmonic mean mass. That analysis is by our own code. There is no spin–orbit coupling, dispersion term, vibrational entropy or narrowing of the gap by vibrations.", "lab_check": {"result": "This kind missed most of the marks that were set before it was compared with measurements. Only its levels passed. The figures are HSE06's, mostly for Si, Ge and GaN, and no gate oxide or silicon nitride was checked.", "levels": "Passed in HSE06 and DD-r²SCAN, and missed in the other two. 55 of 57 were found, and missed by 0.13 eV on average (10% of the gap), and by up to 0.67. DD-r²SCAN's missed by 0.13, HISS's by 0.18 and r²SCAN's by 0.28. Differences within a host missed by 0.14 eV, which is 90% of their mean size, though those over 0.2 eV had the right sign in 93% of pairs. The only three in oxides (Ga₂O₃ and ZnO) were all about 0.4 eV too shallow (34 to 71% of their depth). HSE06's gaps of GaN and AlN are 8% too narrow, and the other hybrids' 5 to 16% too wide. Oxides' gaps may be further off.", "relaxation_energies": "Missed. 20 were too large by 0.17 eV on average (53% of the measured mean), as an offset and not a factor, and the other hybrids' were larger still. In GaN about 0.07 eV of that comes from how the measured ones are defined. Changes within a host were good to 28%, and those over 0.1 eV had the right sign in 96% of pairs. Ten phonon energies were 37% too low, largely as they leave out the ions beyond the cell.", "light": "Missed. All 16 energies were too low, by 0.45 eV on average (17%; DD-r²SCAN's missed by 12% and HISS's by 11%) and by up to 1.3 in ZnO, though changes over 0.2 eV within a host all had the right sign. Ten widths in GaN were within 11% on average, but their order was unreliable.", "cross_sections": "Missed badly. 30 of 44 got a value. The 16 that release under three times their relaxation energy were off by a median factor of 10, and by up to 10⁵. The other 14 were off by a median factor of about 6,000, and by up to 10¹⁰ or more, nearly all too low, as were all 7 at attractive centres.", "barriers": "Missed. The cross-sections' own had a value for only 11, which missed by 0.02 eV on average, or as much as their size. Of the 16 classical barriers on the curves, 8 were under 0.1 eV, and the rest were 0.12 to 2.3 eV. So a high barrier or a small cross-section here doesn't show that the real capture is slow."}, "known_error": "A random sample, of 69 levels of 25 defects, was repeated in HSE06 in a cell about twice as large, at one k-point. In gaps over 2 eV the levels moved by 0.3% of the gap on average, the relaxation energies by 1.5% of their mean and the barriers by 5% of theirs. In narrower gaps those were 1.3%, 7% and 27%, the last mostly in a few cases. Cross-sections typically moved under twofold, but at worst by over 10⁵ (in Ge). By the later, fuller set of those repeats, about one in nine distances between the minima, and one in seven Huang–Rhys factors, moved by 10% or more. Searching 26 crossings in all coordinates changed their barriers by about 20% of their mean, and lowered 5 by over 0.1 eV. In a small cell, VASP's HSE06 repeated 172 sums of the two relaxation energies to 0.3% of their mean in the wider gaps, and to 0.5% in the narrower. In one more it ended in another electronic state, and was 55% higher. A barrier that rests on an extended curve is rough. Searching 61 defects again, with three times the random moves, found a lower state at 7 of their 183 stable charges (4%).", "definitions": "Q is the mass-weighted distance along the straight line from the higher charge's minimum (x = 0) to the lower's (x = 1). A charge's relaxation energy is its energy at the other's structure above its own minimum. Its phonon energy is from the cell's curvature along Q about that minimum, and its Huang–Rhys factor counts the phonons in its relaxation. A barrier on the curves is the least classical energy at which the two states meet, with the carrier at its band's edge. Tunnelling or a crossing off the line can make a real activation energy far lower, and a repulsive centre's field adds to it. Marcus's is (released − λ)²/4λ, for the mean relaxation energy λ, where the two are within twofold. A capture is inverted if it releases more than the final charge's relaxation energy. Light's energies are vertical ones, between the level and that band's edge. They're given where they lie in the gap and both charges keep the carrier on the defect, and don't show that it glows. A width is at half height, for a Gaussian. It takes one vibration along the line for all those in the cell, and so is narrower than they would give wherever soft and stiff ones both take part. A cross-section is for direct capture by many phonons alone, into one final structure, and is the coefficient over √(3kT/m), with the density-of-states mass. It leaves out capture through excited or hydrogen-like states, other vibrations, Auger capture and light, so a real one can be far larger. The carrier is taken to be in its band, though many oxides trap holes by themselves. A host's atom between the sites, with an empty site beside it, has sometimes just swung aside by about 1 Å, with its bonds whole. A small v is a vacancy.", "notes_with_values_in_HSE06_unless_they_name_another_method": ["Some of these results are doubtful; see the notes after them."], "band_gap_eV": {"HSE06": 3.77, "DD-r²SCAN": 5.0, "HISS": 5.04, "r²SCAN": 2.5}, "level_above_valence_band_eV": {"HSE06": 1.71, "DD-r²SCAN": 2.3, "HISS": 2.28, "r²SCAN": 0.88}, "distance_between_the_minima_u½Å": {"HSE06": 2.24, "DD-r²SCAN": 2.32, "HISS": 2.48, "r²SCAN": 1.82}, "longest_move_of_an_atom_Å": {"HSE06": 0.16, "DD-r²SCAN": 0.17, "HISS": 0.18, "r²SCAN": 0.13}, "part_of_each_relaxation_energy_from_ions_beyond_the_cell_eV": 0.32, "states": [{"charge": 0, "net_spin_μB": 2, "structure_in_HSE06": "One O lies 0.87 Å from a 6-fold site of Ge, with 1 O at 1.21 Å. A 3-fold site of O is empty, 1.65 Å from the O.", "relaxation_energy_eV": {"HSE06": 1.06, "DD-r²SCAN": 1.18, "HISS": 1.33, "r²SCAN": 0.79}, "phonon_energy_meV": {"HSE06": 38, "DD-r²SCAN": 40, "HISS": 40, "r²SCAN": 36}, "Huang_Rhys_factor": {"HSE06": 23.0, "DD-r²SCAN": 25.0, "HISS": 29.0, "r²SCAN": 16.0}}, {"charge": -1, "net_spin_μB": 1, "structure_in_HSE06": "One O lies 0.91 Å from a 6-fold site of Ge, with 1 O at 1.32 Å. A 3-fold site of O is empty, 1.63 Å from the O.", "relaxation_energy_eV": {"HSE06": 1.33, "DD-r²SCAN": 1.47, "HISS": 1.63, "r²SCAN": 0.96}, "phonon_energy_meV": {"HSE06": 42, "DD-r²SCAN": 43, "HISS": 43, "r²SCAN": 40}, "Huang_Rhys_factor": {"HSE06": 28.0, "DD-r²SCAN": 30.0, "HISS": 34.0, "r²SCAN": 19.0}}], "electron_capture": {"reaction": "v_Ge(0) + e⁻ → v_Ge(-1)", "centre": "neutral", "energy_released_eV": {"HSE06": 2.07, "DD-r²SCAN": 2.7, "HISS": 2.75, "r²SCAN": 1.62}, "barrier_on_the_curves_eV": {"HSE06": 0.09}, "Marcus's_barrier_eV": {"HSE06": 0.16, "DD-r²SCAN": 0.36, "HISS": 0.27, "r²SCAN": 0.16}, "emitted_light_eV": {"HSE06": 0.74, "DD-r²SCAN": 1.24, "HISS": 1.12, "r²SCAN": 0.67}, "its_width_at_0_K_eV": {"DD-r²SCAN": 0.67, "HISS": 0.69}, "absorbed_light_that_frees_the_carrier_eV": {"HSE06": 3.13, "DD-r²SCAN": 3.88, "HISS": 4.09, "r²SCAN": 2.41}, "direct_multiphonon_cross_section_at_300_K_cm²": {"HSE06": 2.3e-19, "DD-r²SCAN": 7.4e-21, "HISS": 2.7e-20, "r²SCAN": 1.6e-19}, "its_range_among_the_hybrids_in_decades": 1.5, "in_HSE06": {"coupling_eV_per_u½Å": 0.0008, "coupling_taken_at": "v_Ge(-1)", "Sommerfeld_factor_at_300_K": 1.0, "coefficient_at_300_K_cm³_per_s": 5.2e-12, "cross_section_cm²": {"150 K": 2e-19, "450 K": 2.9e-19}, "its_activation_energy_near_300_K_eV": 0.01}}, "hole_capture": {"reaction": "v_Ge(-1) + h⁺ → v_Ge(0)", "centre": "attractive", "energy_released_eV": {"HSE06": 1.71, "DD-r²SCAN": 2.3, "HISS": 2.28, "r²SCAN": 0.88}, "barrier_rests_on_an_extended_curve_in": "r²SCAN", "barrier_on_the_curves_eV": {"r²SCAN": 0.0}, "Marcus's_barrier_eV": {"HSE06": 0.05, "DD-r²SCAN": 0.18, "HISS": 0.11, "r²SCAN": 0.0}, "emitted_light_eV": {"HSE06": 0.65, "DD-r²SCAN": 1.12, "HISS": 0.95, "r²SCAN": 0.09}, "its_width_at_0_K_eV": {"DD-r²SCAN": 0.54, "HISS": 0.56}, "absorbed_light_that_frees_the_carrier_eV": {"HSE06": 3.04, "DD-r²SCAN": 3.76, "HISS": 3.92, "r²SCAN": 1.84}, "doubts_on_the_cross_section": "The coupling along the line is very weak, as it is where symmetry forbids it, so other vibrations, or a band just past the edge, may carry the capture. An attractive centre often captures much faster through its hydrogen-like states.", "direct_multiphonon_cross_section_at_300_K_cm²": {"HSE06": 3.6e-20, "DD-r²SCAN": 3.3e-22, "HISS": 3.8e-21, "r²SCAN": 4.7e-19}, "its_range_among_the_hybrids_in_decades": 2.0, "in_HSE06": {"coupling_eV_per_u½Å": 0.0001, "coupling_taken_at": "v_Ge(0)", "Sommerfeld_factor_at_300_K": 14.0, "coefficient_at_300_K_cm³_per_s": 3.7e-13, "cross_section_cm²": {"150 K": 5e-20, "450 K": 3.7e-20}, "its_activation_energy_near_300_K_eV": 0.0}}, "agreement_between_methods": {"the_level_lies": {"in the gap's lower half": "HSE06, DD-r²SCAN, HISS and r²SCAN"}, "the_lower_barrier_on_the_curves_is": {"the electron's": "HSE06, DD-r²SCAN and HISS", "the hole's": "r²SCAN"}, "the_electron's_capture_is": {"inverted": "HSE06, DD-r²SCAN, HISS and r²SCAN"}, "the_hole's_capture_is": {"inverted": "HSE06, DD-r²SCAN, HISS and r²SCAN"}, "range_of_λ_among_the_hybrids_as_percent_of_its_mean": 22}, "atoms_in_HSE06": {"orbital_that_takes_the_carrier": "By Löwdin's projections at x = 0.5 and one k-point, which can make like atoms differ, it has 60% on O1 (mostly p) and 13% on O2 (mostly p), and 2% on the half of the atoms that is furthest from the defect.", "bonds_and_near_distances_that_change_most_Å_from_0_to_-1": ["Ge3–O2 2.146 → 1.930", "Ge4–O2 2.192 → 2.032", "O1–O2 1.210 → 1.315", "O7–Ge4 1.795 → 1.874", "Ge3–O6 1.777 → 1.848", "Ge5–O8 1.877 → 1.909"], "columns": "atom | place at x = 0, in Å from the defect's middle | move to x = 1, in Å | moments at x = 0 and 1, in μB | Bader charges likewise", "nearest_atoms": ["O1 | -0.12 0.12 -0.81 | 0.03 -0.03 0.01 | 1.14 0.71 | 0.21 -0.08", "O2 | 0.15 -0.15 -1.95 | 0.06 -0.06 -0.08 | 0.53 0.18 | -0.33 -0.65", "Ge1 | -0.91 0.91 2.34 | 0.00 0.00 -0.02 | 0.00 0.00 | 2.56 2.56", "O3 | -2.18 -0.69 -0.63 | -0.01 -0.01 0.00 | 0.07 0.04 | -1.22 -1.23", "O4 | 0.69 2.18 -0.63 | 0.01 0.01 0.00 | 0.07 0.04 | -1.22 -1.23", "Ge2 | 1.70 -1.70 0.80 | -0.03 0.03 -0.03 | 0.01 0.00 | 2.57 2.58", "O5 | -1.56 1.56 0.88 | -0.02 0.02 0.00 | 0.00 0.00 | -1.25 -1.25", "Ge3 | 1.67 -1.67 -2.06 | -0.09 0.09 -0.01 | 0.03 0.01 | 2.60 2.62", "Ge4 | -0.89 0.89 -3.57 | 0.08 -0.08 0.12 | 0.02 0.00 | 2.60 2.61", "O6 | 2.92 -2.92 -2.04 | -0.04 0.04 -0.01 | 0.00 0.00 | -1.33 -1.33", "O7 | -1.63 1.63 -5.03 | 0.03 -0.03 0.07 | 0.00 0.00 | -1.33 -1.33", "Ge5 | -2.97 2.97 -4.96 | 0.03 -0.03 0.02 | 0.00 0.00 | 2.65 2.64", "O8 | -4.29 4.29 -4.97 | 0.01 -0.01 0.01 | 0.00 0.00 | -1.32 -1.32"]}, "curves_in_HSE06": {"columns": "x | Q in u½Å | the cell's energy in eV above its own minimum, of v_Ge(0) | of v_Ge(-1). Brackets mark a point that the curve leaves out, as one charge's electrons are changing their state there or before it, and a dash one that wasn't obtained.", "points": ["-1.51 | -3.38 | 2.630 | –", "-1.15 | -2.57 | 1.426 | –", "-0.79 | -1.77 | 0.626 | (3.175)", "-0.42 | -0.93 | 0.162 | 2.026", "0.00 | 0.00 | 0.000 | 1.008", "0.25 | 0.56 | 0.052 | 0.568", "0.50 | 1.12 | 0.198 | 0.254", "0.75 | 1.68 | 0.429 | 0.064", "1.00 | 2.24 | 0.738 | 0.000", "1.37 | 3.06 | 1.337 | 0.147", "1.74 | 3.90 | (2.023) | 0.615", "2.11 | 4.71 | – | 1.422", "2.46 | 5.51 | – | 2.631"]}, "host_crystal": {"primitive_cell_Å": ["0.0000 0.0000 2.8701", "4.4116 0.0000 0.0000", "0.0000 4.4116 0.0000"], "supercell_matrix": [[3, 0, 2], [-3, 2, 0], [-3, 0, 2]], "nearest_image_Å": 12.3, "means_over_directions_in_r²SCAN": {"optical_permittivity": 4.02, "static_permittivity": 13.1, "mean_longitudinal_optical_phonon_meV": 91}, "masses_of_one_band_and_valley_in_HSE06": {"electron": {"density_of_states": 0.27, "harmonic_mean": 0.27}, "hole": {"density_of_states": 1.3, "harmonic_mean": 1.3}}}, "notes_on_the_results": {"notes_with_values_in_HSE06_unless_they_name_another_method": ["The search for starts, in HSE06 or r²SCAN, met a state a little under its own lowest v_Ge(0), at this charge or another, in which the host had rearranged further or another defect had formed. That state wasn't taken as a start.", "In r²SCAN the search's lowest v_Ge(-1) had a net spin of 3 μB, but that method's values here are at HSE06's spin."]}, "run_times": ["HSE06 relaxation and search for lower electronic states in our DFT code, 3 runs (143 atoms): 19 to 27 s each on one H100.", "HSE06 in our DFT code: both charges' relaxations, the points of both curves, and the searches for lower electronic states (143 atoms): 154 s on one H100.", "HSE06 relaxation of the perfect supercell, and band edges in the primitive cell, in our DFT code (144 atoms): 15 s on one H100.", "HSE06 electron–phonon couplings with the band edges in our DFT code (143 atoms): 125 s on one H100.", "DD-r²SCAN in our DFT code: both charges' relaxations, the points of both curves, and the searches for lower electronic states (143 atoms): 212 s on one H100.", "DD-r²SCAN relaxation of the perfect supercell, and band edges in the primitive cell, in our DFT code (144 atoms): 16 s on one H100.", "HISS in our DFT code: both charges' relaxations, the points of both curves, and the searches for lower electronic states (143 atoms): 216 s on one H100.", "HISS relaxation of the perfect supercell, and band edges in the primitive cell, in our DFT code (144 atoms): 26 s on one H100.", "r²SCAN in our DFT code: both charges' relaxations, the points of both curves, and the searches for lower electronic states (143 atoms): 466 s on 32 vCPUs (AMD EPYC).", "r²SCAN relaxation of the perfect supercell, and band edges in the primitive cell, in our DFT code (144 atoms): 33 s on 32 vCPUs (Intel Xeon)."]}